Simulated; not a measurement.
{"formula": "C17H18O3", "space_group": "P-1", "property": "effective masses", "method": {"name": "r²SCAN+rVV10 without spin–orbit coupling or phonons, as the bare bands' conductivity masses, averaged over each edge's carriers at 300 K", "program": "The DFT code and BoltzTraP2 26.3.1"}, "notes": ["A carrier's mass is the harmonic mean over directions.", "The distance to the next band is the least at one k-point, among the states within 0.1 eV of the edge.", "A density-of-states mass gives the effective density of states at 300 K, and can lie under the conductivity mass where a band isn't parabolic.", "Values are capped at 50 mₑ. A heavier mass is only rough, and the interpolation's noise can make it far too light.", "Coordinates of k are in the reciprocal axes of the conventional cell.", "The remaining notes are on the crystal's structure and ground state.", "In a crystal of molecules, the gap in r²SCAN+rVV10 was typically 35 to 45% narrower than by G₀W₀ in our tests."], "values": {"electron_mass_mₑ": 9.4, "electron_masses_by_direction_mₑ": {"along a": 3.2, "at 12° from [011]": "over 50", "at 25° from [01−1]": "over 50"}, "electron_density_of_states_mass_mₑ": 8.3, "effective_density_of_conduction_states_at_300_K_per_cm3": 6e+20, "conduction_bottom_at": "zone-boundary point k = (0.5, 0.5, 0)", "distance_to_the_next_conduction_band_eV": 0.15, "hole_mass_mₑ": 7.9, "hole_masses_by_direction_mₑ": {"at 2° from a": 3.0, "at 13° from [011]": 32, "at 25° from the normal to the ac plane": "over 50"}, "hole_density_of_states_mass_mₑ": 6.2, "effective_density_of_valence_states_at_300_K_per_cm3": 3.9e+20, "valence_top_at": "zone-boundary point k = (0, 0.5, 0)", "distance_to_the_next_valence_band_eV": 0.04}, "structure": {"cell": {"a": 6.182, "b": 9.144, "c": 11.666, "alpha": 87.42, "beta": 88.63, "gamma": 86.6}, "sites": [["C", "2i", 0.0272, 0.252, 0.4312], ["C", "2i", 0.0224, 0.915, 0.1997], ["C", "2i", 0.0643, 0.8701, 0.3262], ["C", "2i", 0.0695, 0.2607, 0.3137], ["C", "2i", 0.0738, 0.5889, 0.154], ["C", "2i", 0.0915, 0.31, 0.9027], ["C", "2i", 0.1436, 0.1949, 0.6314], ["C", "2i", 0.1672, 0.1731, 0.8364], ["C", "2i", 0.1931, 0.2136, 0.5088], ["C", "2i", 0.2078, 0.6608, 0.9795], ["C", "2i", 0.2481, 0.5719, 0.0853], ["C", "2i", 0.2615, 0.2256, 0.7222], ["C", "2i", 0.2785, 0.2296, 0.2707], ["C", "2i", 0.3323, 0.0824, 0.9091], ["C", "2i", 0.4023, 0.1813, 0.464], ["C", "2i", 0.4444, 0.1893, 0.3464], ["C", "2i", 0.4664, 0.4229, 0.6468], ["H", "2i", 0.0261, 0.9684, 0.8088], ["H", "2i", 0.0617, 0.7112, 0.7451], ["H", "2i", 0.0485, 0.5387, 0.2386], ["H", "2i", 0.1046, 0.963, 0.3758], ["H", "2i", 0.1369, 0.7258, 0.5363], ["H", "2i", 0.1665, 0.8968, 0.1451], ["H", "2i", 0.2013, 0.7886, 0.3332], ["H", "2i", 0.2365, 0.3679, 0.9211], ["H", "2i", 0.2549, 0.042, 0.9884], ["H", "2i", 0.3114, 0.2351, 0.179], ["H", "2i", 0.3087, 0.4746, 0.6231], ["H", "2i", 0.3957, 0.5046, 0.1], ["H", "2i", 0.3981, -0.0119, 0.8626], ["H", "2i", 0.3932, 0.8373, 0.6866], ["H", "2i", 0.4658, 0.1481, 0.9316], ["H", "2i", 0.4385, 0.4984, 0.3124], ["H", "2i", 0.4493, 0.6149, 0.4308], ["H", "2i", 0.4699, 0.856, 0.4775], ["O", "2i", 0.008, 0.7314, 0.9886], ["O", "2i", 0.3208, 0.6752, 0.8937], ["O", "2i", 0.4386, 0.305, 0.7294]], "relaxed_in": "r²SCAN+rVV10", "starting_structure": "a measured one from the Crystallography Open Database"}, "ground_state": {"method": "r²SCAN+rVV10", "program": "dft", "energy_above_hull_meV_per_atom": 191, "magnetic_order": "none"}, "notes_on_the_results": {"notes": ["Electrons, whose edge lies at the zone-boundary point k = (0.5, 0.5, 0): 3.23 mₑ along a, 160 at 12° from [011] and 220 at 25° from [01−1], with a harmonic mean of 9.37. Their density-of-states mass, with all bands and valleys, is 8.30 mₑ. At the edge's own wavevector, the next band lies 0.18 eV higher. Among the states within 0.1 eV of the edge, that vertical distance falls to about 0.15 eV.", "Holes, whose edge lies at the zone-boundary point k = (0, 0.5, 0): 3.03 mₑ at 2° from a, 31.8 at 13° from [011] and 54 at 25° from the normal to the ac plane, with a harmonic mean of 7.88. Their density-of-states mass, with all bands and valleys, is 6.23 mₑ. At the edge's own wavevector, the next band lies 0.11 eV lower. Among the states within 0.1 eV of the edge, that vertical distance falls to about 0.04 eV."], "on_the_method": {"known_error": "We have no test on crystals of molecules or on bands as narrow as its electrons' and holes', whose masses depend strongly on the functional, and whose real carriers often hop as small polarons."}}, "run_times": {"this_property": ["r²SCAN+rVV10 single point with band energies, 4 runs (76 atoms, 16 k-points): from 37 s (bands at 43 k-points) to 79 s (bands at 320 k-points) on 16 vCPUs (Intel Xeon), summing to 4.1 min.", "BoltzTraP2, band interpolation and Boltzmann transport (76 atoms, 4 bands, 285 irreducible k-points): 2 s on 4 vCPUs (AMD EPYC).", "Together these used 65 vCPU-minutes."]}}